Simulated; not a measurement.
{"formula": "La2Ni3IrGe4", "space_group": "P-4m2", "property": "magnetic ordering temperature, exchange couplings and magnons", "method": {"name": "r²SCAN linear response, with a classical Monte Carlo", "program": "The DFT code and UppASD 6.0.2"}, "notes": ["The spins are turned slightly, with all the electrons free to relax, and the energy is mapped on E = −Σ J e·e over pairs of unit vectors, so a positive J favours parallel spins.", "The Curie–Weiss temperature is much rougher than an ordering temperature, and can have the wrong sign where couplings compete.", "A coupling's neighbours are the number of such pairs that an atom of its first site has, on average.", "An element's sites are numbered as they come in the structure.", "The values leave out spin–orbit coupling.", "The remaining notes are on the crystal's structure and ground state.", "r²SCAN can give a metal moments that are too large, or that the real one lacks, and can choose the wrong order."], "caution": "Some of these results are doubtful; see the notes after them.", "structure": {"cell": {"a": 4.183, "c": 9.956}, "sites": [["La", "2g", 0, 0.5, 0.257], ["Ni", "1a", 0, 0, 0], ["Ni", "2g", 0, 0.5, 0.6211], ["Ir", "1b", 0.5, 0.5, 0], ["Ge", "1c", 0.5, 0.5, 0.5], ["Ge", "1d", 0, 0, 0.5], ["Ge", "2g", 0, 0.5, 0.8664]], "relaxed_in": "r²SCAN", "starting_structure": "a calculated one from the Alexandria database"}, "values": {"curie_temperature_K": 95, "mean_field_temperature_K": 161, "curie_weiss_temperature_K": 161, "model_keeps_the_order": true, "magnon_bandwidth_meV": 274, "mean_spins_with_what_they_induce_μB": {"Ni1": 0.58}, "chief_couplings": [{"pair": "Ni1–Ni1", "distance_Å": 4.18, "neighbours": 4, "J_meV": -0.08}, {"pair": "Ni1–Ni1", "distance_Å": 5.92, "neighbours": 4, "J_meV": 10.2}, {"pair": "Ni1–Ni1", "distance_Å": 8.37, "neighbours": 4, "J_meV": -0.9}, {"pair": "Ni1–Ni1", "distance_Å": 11.83, "neighbours": 4, "J_meV": 1.2}, {"pair": "Ni1–Ni1", "distance_Å": 13.23, "neighbours": 8, "J_meV": -0.26}, {"pair": "Ni1–Ni1", "distance_Å": 15.46, "neighbours": 8, "J_meV": 0.04}]}, "ground_state": {"method": "r²SCAN", "program": "dft", "energy_above_hull_meV_per_atom": 15, "magnetic_order": "ferromagnetic", "kind_of_order_is_decided_in_this_method": false}, "notes_on_the_results": {"notes": ["In this calculation it is a metal. The moment on Ir (0.14 μB) counts as induced, and not as a spin. Induced moments are by Hirshfeld's partitioning.", "All of one atom's couplings add up to: Ni1 +41.5 meV. The model fades them out between 12 and 24 Å, and each sum is of the faded ones, though the chief couplings are given whole.", "In the model this order is stable against every small turn, so no spiral, canting or other order lies lower.", "In one direction its order has next to no stiffness, since its layers or chains are hardly coupled or since couplings cancel, and a lone layer or chain of such spins never quite orders. So the Monte Carlo's figure is only an estimate: the temperature at which the order spreads across the finite sample that was simulated, or across one of its layers. Whether and where the real crystal orders would depend on its anisotropy and on quantum fluctuations, which are left out.", "The magnons are from linear spin-wave theory without anisotropy, and the stiffness D of ħω = Dq² is 543 meV Å², the geometric mean of three principal values that run from 69 to 1500. That is an exchange stiffness A of 0.72 pJ/m. But the long waves depend too much on distant couplings for that to be given as a value. The higher magnons would be broadened by the electrons' spin flips. The model holds these small moments at a fixed size, so its magnons may be far off.", "The response is on a k-mesh of 486 points, with a smearing of 0.1 eV.", "Moments this small change their size as they turn, which the model leaves out, so the temperatures may be wrong by a factor of two or more.", "A metal's distant couplings converge slowly. In our test on 142 metals of up to 16 atoms, by the force theorem, a k-mesh 1.5 times as fine, with the couplings faded out by 36 Å, changed the mean-field temperature by a median 1%. It changed those stiffnesses and magnon speeds that we would give as values by a median 3%, and one in ten by over 14%, and it reversed the order's stability against small turns in 9 of the metals.", "The remaining notes are on the crystal's structure and ground state.", "The magnetic order is undecided, since the lowest states are too close to rank with confidence."]}, "run_times": {"this_property": ["r²SCAN single point (10 atoms, 100 k-points, spin-polarised, light settings): 16 s on 4 vCPUs (Intel Xeon).", "r²SCAN single point with exchange couplings (10 atoms, 486 k-points, spin-polarised): 7.7 min on 8 vCPUs (Intel Xeon).", "UppASD, classical Heisenberg Monte Carlo temperature scan with the model's ground state and spin waves (1 spin and 176 couplings per cell, supercells of some thousands of spins): 3.5 min on 2 vCPUs (AMD EPYC).", "Together these used 69 vCPU-minutes."]}}